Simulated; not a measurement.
{"formula": "BaLa2In2S7", "space_group": "Pbam", "property": "effective masses", "method": {"name": "r²SCAN without spin–orbit coupling or phonons, as the bare bands' conductivity masses, averaged over each edge's carriers at 300 K", "program": "The DFT code and BoltzTraP2 26.3.1", "known_error": "In our tests against HSE06 with spin–orbit coupling, r²SCAN's mean masses were 8% off for the electrons of 12 semiconductors and 13% off for the holes of nine, which were mostly too light."}, "notes": ["A carrier's mass is the harmonic mean over directions.", "The distance to the next band is the least at one k-point, among the states within 0.1 eV of the edge.", "The remaining notes are on the crystal's structure and ground state.", "The gap in r²SCAN is typically 20 to 30% too narrow, by our tests."], "values": {"electron_mass_mₑ": 0.28, "electron_masses_by_direction_mₑ": {"along c": 0.24, "along b": 0.29, "along a": 0.34}, "electron_density_of_states_mass_mₑ": 0.27, "effective_density_of_conduction_states_at_300_K_per_cm3": 3.6e+18, "conduction_bottom_at": "Γ", "distance_to_the_next_conduction_band_eV": 0.21, "hole_mass_mₑ": 0.79, "hole_masses_by_direction_mₑ": {"along a": 0.38, "along c": 1.5, "along b": 2.2}, "hole_density_of_states_mass_mₑ": 0.95, "effective_density_of_valence_states_at_300_K_per_cm3": 2.3e+19, "valence_top_at": "Γ", "distance_to_the_next_valence_band_eV": 0.02}, "structure": {"cell": {"a": 11.678, "b": 12.505, "c": 4.09}, "sites": [["Ba", "2a", 0, 0, 0], ["La", "4g", 0.1195, 0.3551, 0], ["In", "4h", 0.2087, 0.6212, 0.5], ["S", "2d", 0, 0.5, 0.5], ["S", "4g", 0.1402, 0.7141, 0], ["S", "4h", 0.0861, 0.1944, 0.5], ["S", "4h", 0.2136, 0.9373, 0.5]], "relaxed_in": "r²SCAN", "starting_structure": "a calculated one from the Open Quantum Materials Database"}, "ground_state": {"method": "r²SCAN", "program": "dft", "energy_above_hull_meV_per_atom": 0, "magnetic_order": "none"}, "run_times": {"this_property": ["r²SCAN single point with band energies, 6 runs (24 atoms, 20 k-points): from 18 s (bands at 24 k-points) to 64 s (bands at 320 k-points) on 16 vCPUs (AMD EPYC), summing to 4.4 min.", "BoltzTraP2, band interpolation and Boltzmann transport (24 atoms, 7 bands, 492 irreducible k-points): 12 s on 4 vCPUs (AMD EPYC).", "Together these used 72 vCPU-minutes."]}}